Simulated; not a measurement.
{"formula": "VPtAl2", "space_group": "P4/mmm", "property": "magnetic moments under pressure", "method": {"name": "r²SCAN, from cells of slightly less and more volume with the shape and atoms relaxed, at 0 K", "program": "dft", "known_error": "In our tests of r²SCAN on three strongly magnetic metals, the net moment's fall with pressure was within 12% of the measured one in two of them, but three times too small in YFe₂, and in 29 crystals whose d ln m/d ln V was 1 or more, another meta-GGA found no magnetic order in half, and typically differed by a factor of two in the rest."}, "notes": ["The values leave out spin–orbit coupling.", "The remaining notes are on the crystal's structure and ground state.", "r²SCAN can give a metal moments that are too large, or that the real one lacks, and can choose the wrong order."], "values": {"log_moment_slope_with_log_volume": 1.01, "hydrostatic_bulk_modulus_GPa": 159}, "structure": {"cell": {"a": 4.1, "c": 3.443}, "sites": [["V", "1a", 0, 0, 0], ["Pt", "1c", 0.5, 0.5, 0], ["Al", "2e", 0, 0.5, 0.5]], "relaxed_in": "r²SCAN", "starting_structure": "a calculated one from the Alexandria database"}, "ground_state": {"method": "r²SCAN", "program": "dft", "energy_above_hull_meV_per_atom": 88, "magnetic_order": "antiferromagnetic"}, "notes_on_the_results": {"notes": ["With 2% less and more volume (steps of 0.02 in ln V), and the shape and atoms relaxed, in the same magnetic order, the pressure changes by +3.32 and −3.03 GPa, which is a bulk modulus of 159 GPa. Each 1% of volume changes a by 0.25% and c by 0.50%.", "The integral of the spin density's size, which is 0.71 μB per atom, changes by −2.00% when squeezed and by +2.04% when stretched, so d ln m/d ln V is 1.01."]}, "run_times": {"this_property": ["r²SCAN relaxation in a fixed cell, 5 runs (8 atoms, 720 k-points, spin-polarised, 1 step): 4 to 12 s each on 16 vCPUs, summing to 45 s."]}}